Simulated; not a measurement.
{"formula": "Si", "space_group": "C2/m", "property": "band gap", "method": {"name": "HSE06, without phonons or spin–orbit coupling, but for the values that name the coupling", "program": "dft"}, "notes": ["Coordinates of k are in the reciprocal axes of the conventional cell."], "caution": "The crystal's structure or ground state is in some doubt; see the notes after the results.", "values": {"band_gap_eV": 0.81, "gap_type": "indirect", "valence_top_at": "Γ", "conduction_bottom_at": "zone-boundary point k = (1, 0, −0.5)", "least_direct_gap_eV": 1.1, "least_direct_gap_at": "Γ", "band_gap_with_spin_orbit_eV": 0.81}, "measured": ["Measured on Si (Fd-3m): band gap 1.11 eV (indirect).", "Measured on Si (phase not stated): band gap 1.12 eV (near room temperature).", "Measured on Si (diamond, Fd-3m): band gap 1.14 eV.", "Measured on Si (diamond, Fd-3m): smallest direct gap 3.4 eV (approximate).", "Measured on Si (Fd-3m): smallest direct gap 3.37 eV (0 K, at Gamma point).", "Measured on Si (phase not stated): smallest direct gap 3.4 eV (4 K)."], "structure": {"cell": {"a": 13.846, "b": 3.847, "c": 6.338, "beta": 96.8}, "sites": [["Si", "4i", 0.0556, 0, 0.3743], ["Si", "4i", 0.2128, 0, 0.5575], ["Si", "4i", 0.273, 0, 0.9146], ["Si", "4i", 0.441, 0, 0.8465]], "relaxed_in": "r²SCAN", "starting_structure": "a calculated one from the Alexandria database"}, "ground_state": {"method": "r²SCAN", "program": "dft", "energy_above_hull_meV_per_atom": 82, "band_gap_eV": 0.42, "magnetic_order": "none"}, "notes_on_the_results": {"notes": ["Spin–orbit coupling doesn't change the gap in r²SCAN on this structure, and so is taken not to change HSE06's.", "The remaining notes are on the crystal's structure and ground state.", "Another structure of this formula, a measured one (COD 4104917) in space group Fd-3m, lies 82 meV per atom below the crystal."], "on_the_method": {"known_error": "In our tests on 27 semiconductors to which it gave under 1 eV, HSE06 missed the measured gap by 0.2 eV on average."}}, "run_times": {"this_property": ["HSE06 single point with band energies (8 atoms, 135 k-points, bands at 4 k-points): 15 s on 16 vCPUs (AMD EPYC).", "r²SCAN+SOC single point with band energies (8 atoms, 120 k-points, with a search for the band edges over many further k-points): 8 s on 16 vCPUs (AMD EPYC).", "Together these used 6.1 vCPU-minutes.", "Of these, the runs added for a study of the band edges with spin–orbit coupling (methods run: r²SCAN+SOC) used 2.1 vCPU-minutes.", "A calculation may also rest on runs that weren't added for it."]}}